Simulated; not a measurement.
{"formula": "Ba3Fe2GaO9", "space_group": "P-3m1", "property": "band gap", "method": {"name": "HSE06, without phonons or spin–orbit coupling", "program": "dft", "known_error": "In our tests HSE06 and r²SCAN disagreed on which magnets are half-metals, as on Co₂MnSi and Co₂FeSi, and we have no test of one spin's gap against measurement."}, "notes": ["HSE06 exaggerates a metal's splitting of the spins, and can make a half-metal of one that really has no such gap, or no moments.", "The calculation keeps the crystal's symmetry, so it could miss a gap that needs orbitals or charges to order, or atoms to pair.", "The remaining notes are on the crystal's structure and ground state.", "r²SCAN+U can choose the wrong magnetic order, or give one to a crystal that really has none."], "caution": "The crystal's structure or ground state is in some doubt; see the notes after the results.", "values": {"band_gap_eV": 0.0, "gap_of_one_spin_eV": 2.57, "sizes_of_the_largest_moments_within_atomic_spheres_μB": {"Fe": 3.43}}, "structure": {"cell": {"a": 5.601, "c": 6.865}, "sites": [["Ba", "1a", 0, 0, 0], ["Ba", "2d", "1/3", "2/3", 0.3324], ["Fe", "2d", "1/3", "2/3", 0.83], ["Ga", "1b", 0, 0, 0.5], ["O", "3e", 0.5, 0, 0], ["O", "6i", 0.1691, 0.8309, 0.6706]], "relaxed_in": "r²SCAN+U (U = 2.5 eV on Fe)", "starting_structure": "a calculated one from the Alexandria database"}, "ground_state": {"method": "r²SCAN+U", "program": "dft", "energy_above_hull_meV_per_atom": 94, "band_gap_eV": 0.0, "magnetic_order": "ferromagnetic"}, "notes_on_the_results": {"notes": ["It is a half-metal in HSE06: the minority spin has a gap of 2.57 eV, with the Fermi level about 0.4 eV above the gap's lower edge.", "In r²SCAN+U it isn't a half-metal.", "The remaining notes are on the crystal's structure and ground state.", "The crystal comes out as a metal with its U, which suits insulators: a U favours moments, and an order of charges or orbitals that would open a gap can be missed."]}, "run_times": {"this_property": ["HSE06 single point with band energies, 2 runs (15 atoms, 100 k-points, bands at 8 k-points, spin-polarised): 69 s to 2.2 min each on 16 vCPUs.", "PBEsol+U single point, 6 runs (15 atoms, 18 k-points, spin-polarised): 6 to 14 s each on 4 vCPUs (AMD EPYC), summing to 62 s.", "PBEsol+U search for the lowest filling of the orbitals (15 atoms, 18 k-points, spin-polarised, light settings): 57 s on 4 vCPUs (AMD EPYC).", "Together these used 62 vCPU-minutes."]}}